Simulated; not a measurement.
{"formula": "La2RuGa12", "space_group": "P4/nbm", "property": "Mössbauer parameters", "of": {"nucleus": "99Ru"}, "method": {"name": "r²SCAN", "program": "dft", "known_error": "In our tests its isomer shifts missed 11 measured ones by 0.06 mm/s on average, of a range of 1.9."}, "notes": ["The parameters are for atoms at rest. Velocities are for the γ ray of 89.4 keV. The coupling is eQVzz, for the excited level's tabulated quadrupole moment Q of +231 mb (Stone, IAEA, INDC(NDS)-0833, 2021).", "The isomer shift is against Ru metal, from the density at the nucleus by a straight line that is fitted to the measured shifts of 11 sites. Four of those are complex ions, which we calculated in salts of our own choice. We haven't compared this nucleus's calculated couplings with measured ones."], "caution": "Some of these results are doubtful; see the notes after them.", "values": {"sites": {"Ru": {"isomer_shift_mm_per_s": -0.37, "quadrupole_coupling_mm_per_s": -0.02}}}, "structure": {"origin_choice": 2, "cell": {"a": 6.067, "c": 15.958}, "sites": [["La", "4h", 0.75, 0.25, 0.2422], ["Ru", "2c", 0.75, 0.25, 0], ["Ga", "4g", 0.25, 0.25, 0.1838], ["Ga", "4g", 0.25, 0.25, 0.3378], ["Ga", "8m", -0.0001, 1.0001, 0.0845], ["Ga", "8m", 0.028, 0.972, 0.5756]], "relaxed_in": "r²SCAN", "starting_structure": "a calculated one from the Alexandria database"}, "ground_state": {"method": "r²SCAN", "program": "dft", "energy_above_hull_meV_per_atom": 32, "magnetic_order": "none"}, "notes_on_the_results": {"notes": ["At Ru, a coarser mesh of k-points changes the quadrupole coupling by 0.02 mm/s.", "So its gradient, in 10²¹ V/m², isn't given as a value: Vzz = −0.22 along c and η = 0.", "By Löwdin's projections, Ru's d orbitals hold 7.66 electrons, and dxy + dx²−y² − (dxz + dyz)/2 − dz² is +0.09, with z along the axis of Vzz. These counts move charge from anions to cations, so they compare only between sites with like neighbours, and to about 0.03 electron. A positive imbalance makes Vzz more positive, but uneven p orbitals, which aren't counted, often outweigh it.", "The remaining notes are on the crystal's structure and ground state.", "The crystal's relaxation moved far from the starting structure."]}, "run_times": {"this_property": ["r²SCAN single point with electric field gradients, 2 runs (30 atoms): 31 s (100 k-points) and 38 s (196 k-points) on 16 vCPUs (Intel Xeon).", "r²SCAN single point (30 atoms, 144 k-points): 54 s on 16 vCPUs (Intel Xeon).", "Together these used 33 vCPU-minutes."]}}